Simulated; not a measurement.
{"formula": "LaSiBO5", "space_group": "P3_1", "property": "point defect", "of": {"defect": "Mg on La's site"}, "method": {"name": "DD-RSH-CAM supercell at one k-point, with the atoms held where r²SCAN left them after a search in PBEsol, and corrected for its size", "program": "VASP 6.6.1, with our DFT code for the band gap and the permittivities, and pydefect 0.10.1 for the correction", "known_error": "Four deep acceptors' levels were 0.4 to 1.2 eV deeper than measured."}, "notes": ["Charges from +1 to −1 were calculated, in a supercell of 72 atoms whose images lie 9.6 Å apart. There, at one mean-value k-point, away from Γ, VASP relaxed ten defect structures with PBEsol, and then, with r²SCAN, the best at each charge that the defect held. A relaxation stops, often at its first step in the second functional, once it is predicted to gain under 4 meV more in the first or 8 meV in the second, and that gain is counted. One that runs out of steps may have up to 50 meV left. The size correction (after Kumagai and Oba) uses a static permittivity of 10.4 to 11.8 by axis.", "This Mg has no valence electron left to give once the defect's charge is −1, so at +1 the further holes are on the host's atoms. Only the nearest neighbours are listed, so longer bonds may be left out.", "The remaining notes are on the crystal's structure and ground state.", "The gap in r²SCAN is typically 20 to 30% too narrow, by our tests."], "caution": "Some of these results are doubtful; see the notes after them.", "values": {"host_band_gap_eV": 9.17, "stable_charges": [1, 0, -1], "further_charges_may_be_stable": true, "transition_levels": [{"charges": "+1/0", "above_valence_band_eV": 0.83, "below_conduction_band_eV": 8.34}, {"charges": "0/-1", "above_valence_band_eV": 2.13, "below_conduction_band_eV": 7.04}]}, "structure": {"cell": {"a": 6.89, "c": 6.738}, "sites": [["La", "3a", -0.0008, 0.4093, 0], ["Si", "3a", -0.002, 0.4135, 0.5016], ["B", "3a", 0.1011, 0.1133, 0.3123], ["O", "3a", -0.0513, 0.9476, 0.4518], ["O", "3a", 0.1348, 0.6068, 0.6611], ["O", "3a", 0.1532, 0.3465, 0.361], ["O", "3a", 0.3324, 0.1414, 0.3137], ["O", "3a", 0.5458, 0.3987, 0.6716]], "relaxed_in": "r²SCAN", "starting_structure": "a measured one from the Crystallography Open Database"}, "ground_state": {"method": "r²SCAN", "program": "our DFT code", "energy_above_hull_meV_per_atom": 0, "magnetic_order": "none"}, "notes_on_the_results": {"notes": ["VASP then ran DD-RSH-CAM on three of the defect's structures and on the perfect cell, with the atoms held. Those are the states that were stable in r²SCAN or might become so, and the hybrid hasn't tested any other charge. The valence-band top is the perfect cell's highest level, moved by r²SCAN's step from its k-point to the true top, and the gap of 9.2 eV is DD-RSH-CAM's by our DFT code. DD-RSH-CAM's share of exact exchange falls from 100% at short range to 31% at long range, which is the inverse of the crystal's electronic permittivity, and is half way between at 0.3 Å.", "As the Fermi level rises through the gap, the defect's charge goes from +1 to 0, then −1. (+1/0) lies 0.83 eV above the valence-band top and 8.34 eV below the conduction-band bottom. (0/−1) lies 2.13 eV above the valence-band top and 7.04 eV below the conduction-band bottom.", "Counting from the valence-band top, the study from r²SCAN's energies, in HSE06's gap of 7.2 eV, has (0/−1) at 1.65 eV. That puts (0/−1) 5.53 eV below HSE06's conduction-band bottom. That study's energy at a charge of 0 isn't plain r²SCAN's, whose self-interaction tends to spread a carrier. The trapped hole's energy is taken from its orbital, as calculated in the same structure without that carrier.", "At a charge of −1, it has 5 O at 2.06 to 2.51 Å, where La had 9 O at 2.41 to 2.77 Å (of which 4 O are now 2.98 to 3.41 Å away), and lies 0.7 Å off the site. At a charge of 0, with one unpaired electron and 66% of the atoms' spin on one O, it has 5 O at 2.05 to 2.73 Å, where La had 9 O at 2.41 to 2.77 Å (of which 4 O are now 2.93 to 3.18 Å away), and lies 0.7 Å off the site. At a charge of +1, it has 6 O at 2.01 to 2.59 Å, where La had 9 O at 2.41 to 2.77 Å (of which 3 O are now 2.99 to 3.81 Å away), and lies 0.7 Å off the site, and 2 O atoms have moved 0.8 to 0.9 Å off their sites.", "At a charge of +1, DD-RSH-CAM leaves a force of 1.2 eV/Å, net of any in the perfect cell, on an atom, so that state might gain up to some tenths of an eV by relaxing. With self-interaction taken out, the study in r²SCAN traps a hole 1.65 eV from the valence-band top, at a charge of 0. Methods can differ by half an eV or more on such a carrier, even on one structure.", "Much of the conduction-band bottom lies on La, whose 4f levels r²SCAN misplaces, so the defect's levels are less sure than usual.", "No starting structure put a second hole into the first one's distortion, so a state with two may lie lower than any here, which would deepen its level or add one.", "In the study in r²SCAN, the last hole at a charge of +1 is bound hardly more deeply, if at all, than one that traps itself in the perfect crystal, which gains 0.99 eV with its self-interaction avoided. So it may belong or pass to the host, and that charge may not be stable. In our tests on nine oxides of Zn, Cd or main-group metals, DD-RSH-CAM's gap was always wider than the measured one, by 0.7 eV on average. So this gap may be too wide, and levels may lie nearer one edge or both than is given.", "The remaining notes are on the crystal's structure and ground state.", "The crystal's relaxation moved far from the starting structure."]}, "run_times": {"this_property": ["Our DFT code, r²SCAN DFPT permittivity and Born charges with their ground state (24 atoms, 4×4×4 k-mesh, further k-points of its own for the field's response): 15 s on 16 vCPUs (AMD EPYC).", "Our DFT code, RPA@r²SCAN dielectric matrix at one q-point with its ground state (24 atoms, 3 k-points, 1,155 empty bands, 150 eV screening cutoff): 43 s on 16 vCPUs (AMD EPYC).", "Our DFT code, DD-RSH-CAM single point (24 atoms, 18 k-points): 2.1 min on 16 vCPUs (AMD EPYC 7R43).", "Our DFT code, DD-RSH-CAM's screened stand-in single point with band energies (24 atoms, 18 k-points, bands at 6 k-points): 82 s on 16 vCPUs (Intel Xeon 6975P-C).", "Our DFT code, r²SCAN single point (24 atoms, 4×4×4 k-mesh): 14 s on 4 vCPUs (AMD EPYC).", "Our DFT code, HSE06 single point with band energies (24 atoms, 18 k-points, bands at 6 k-points): 1.7 min on 16 vCPUs (AMD EPYC).", "Our DFT code, r²SCAN single point with band energies (24 atoms, 81 k-points, bands at 4 k-points): 20 s on 4 vCPUs (AMD EPYC).", "Our DFT code, r²SCAN DFPT Γ-point phonons, permittivity and Born charges with their ground state (24 atoms, 4×4×4 k-mesh, further k-points of its own for the field's response): 64 s on 16 vCPUs (AMD EPYC).", "pydefect, finite-size charge corrections, 25 runs: 2 to 3 s each on 4 vCPUs, summing to 56 s.", "Its runs, timed or not, include those on the perfect crystal, and the semilocal search for the defect's structures."]}}